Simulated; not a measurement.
{"formula": "ScRuIrIn", "space_group": "Pmmm", "property": "Bader charges", "method": {"name": "r²SCAN, with Bader's analysis of the density", "program": "our DFT code", "known_error": "In our tests on over 100 crystals, our DFT code's and VASP's mean charges of an element differed by 0.01 e in the median, and by about 0.3 e at most, in perchlorates, where our DFT code's match a calculation with all the electrons."}, "notes": ["A Bader charge is not an oxidation state: in a salt it's usually smaller, and in an alloy it also counts how the atoms share the space.", "Our own script averages the atoms' charges, and gives any maximum of the density on a bond between two like atoms of a non-metal or metalloid to those atoms.", "Electrons between the atoms, as in an electride, count as an atom's unless the density has a maximum there.", "The values leave out spin–orbit coupling."], "values": {"mean_charges_e": {"Sc": 1.6, "Ru": -0.83, "Ir": -1.32, "In": 0.55}, "mean_basin_volumes_Å3": {"Sc": 9.6, "Ru": 19.3, "Ir": 21.8, "In": 14.9}}, "structure": {"cell": {"a": 3.281, "b": 4.475, "c": 4.469}, "sites": [["Sc", "1a", 0, 0, 0], ["Ru", "1d", 0.5, 0, 0.5], ["Ir", "1f", 0.5, 0.5, 0], ["In", "1g", 0, 0.5, 0.5]], "relaxed_in": "r²SCAN", "starting_structure": "a calculated one from the Alexandria database"}, "ground_state": {"method": "r²SCAN", "program": "our DFT code", "energy_above_hull_meV_per_atom": 77, "magnetic_order": "none"}, "run_times": {"this_property": ["Our DFT code, r²SCAN single point with Bader charges (4 atoms, 3,146 k-points): 47 s on 4 vCPUs (Intel Xeon)."]}}